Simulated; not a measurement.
{"formula": "HgIrF6", "space_group": "R-3", "property": "relaxed structure and formation energy", "method": {"name": "r²SCAN", "program": "Our DFT code, and our DFT code for spin–orbit coupling, in r²SCAN's locally collinear form", "known_error": "On oxides and halides in our tests, it missed measured formation enthalpies by 0.07 eV per atom and volumes by 1% on average. Its competing phases and elements may have used any of our builds. Put on one zero, their energies agreed within 0.13 meV per atom in nine of ten, but about one magnetic run in fifty ended in another state."}, "notes": ["A learned potential took the relaxation's first steps, and DFT finished it. No distortion of lower symmetry was looked for, except any that an order of spins or orbitals brings, so the crystal may be unstable against one.", "The values with spin–orbit coupling rest on a further run, with no atom moved and the spins started along c. All the others leave it out. In our tests on six compounds, our DFT code and VASP differed by 0.01 eV per atom on average in the coupling's effect on the formation energy.", "The hull is built from a list of measured and predicted phases of these elements, in the same method. Most of those were relaxed by a learned potential and then loosely by DFT, which in a few left the potential's cell as it was.", "In our tests the cohesive energies of 22 transition metals missed by 0.4 eV per atom on average, and a compound carries its elements' errors in proportion.", "The formation energy is relative to solid Hg, fcc Ir and F₂ molecules.", "Our list of phases has no other structure of this formula, so none was compared.", "Its gap is called direct or indirect in the zone of the magnetic cell, which is twice as large as the crystal's primitive cell and folds its bands.", "Its two gaps alone don't show whether spin–orbit coupling has inverted the bands.", "The magnetic orders were compared without spin–orbit coupling, which is strong on Ir, and can change which is lowest.", "r²SCAN can choose the wrong magnetic order, or give one to a crystal that really has none."], "caution": "Some of these results are doubtful; see the notes after them.", "values": {"formation_energy_eV_per_atom": -1.647, "energy_above_hull_meV_per_atom": 0, "cohesive_energy_eV_per_atom": 3.25, "band_gap_eV": 0.44, "gap_is_direct": true, "least_direct_gap_eV": 0.44, "density_g_per_cm3": 7.36, "volume_Å3_per_atom": 14.29, "magnetic_order": "antiferromagnetic", "kind_of_order_is_decided_in_this_method": false, "net_moment_μB_per_formula_unit": 0.0, "formation_energy_with_spin_orbit_eV_per_atom": -1.678, "band_gap_with_spin_orbit_eV": 0.68, "dimensions_of_bonding": 3, "is_polar": false, "nearest_neighbours_Å": {"Ir–F": 1.94, "Hg–F": 2.32}, "neighbours": {"Hg": "6 F at 2.32 Å [HgF₆ octahedron]", "Ir": "6 F at 1.94 Å [IrF₆ octahedron]", "F": "1 Ir at 1.94 Å and 1 Hg at 2.32 Å (Ir–F–Hg 131°)"}, "shortest_distances_of_other_pairs_Å": {"Hg–Ir": 3.88}, "lowest_mixture_of_other_formulas": [{"formula": "HgF2", "space_group": "Fm-3m", "share_of_atoms": 0.375, "formation_energy_eV_per_atom": -1.614, "structure_is_from": "the Materials Project"}, {"formula": "IrF3", "space_group": "R-3c", "share_of_atoms": 0.333, "formation_energy_eV_per_atom": -1.534, "structure_is_from": "the Materials Project"}, {"formula": "IrF6", "space_group": "Pnma", "share_of_atoms": 0.292, "formation_energy_eV_per_atom": -1.634, "structure_is_from": "the Materials Project"}], "energy_above_that_mixture_meV_per_atom": -53}, "structure": {"cell": {"a": 5.161, "c": 14.868}, "sites": [["Hg", "3a", 0, 0, 0], ["Ir", "3b", 0, 0, 0.5], ["F", "18f", 0.0258, 0.3151, 0.4229]], "relaxed_in": "r²SCAN", "before_relaxation": {"source": "a calculated one, made by putting other elements into a structure from the Materials Project or the Crystallography Open Database and relaxing it with the learned potential PET-OMat", "space_group": "R-3", "cell": {"a": 5.394, "c": 14.789}, "sites": [["Hg", "3a", 0, 0, 0], ["Ir", "3b", 0, 0, 0.5], ["F", "18f", 0.0153, 0.3036, 0.4233]]}}, "notes_on_the_results": {"notes": ["The lowest orders that were compared lie within 1 meV per magnetic atom of each other, so in this method the crystal would order only below about 10 K, if at all, unless other pairs of spins couple more strongly.", "Through its 6 F, Hg shares corners with 6 Ir. Through its 6 F, Ir shares corners with 6 Hg.", "The relaxed crystal is itself among the listed phases, one built by analogy with a form of HgRhF₆.", "The magnetic order is undecided, since the lowest states are too close to rank with confidence.", "The gap depends on the order: in r²SCAN and on the same k-points, another state, with a net moment of 1.0 μB per formula unit, has a gap that is 0.11 eV narrower.", "Without a U, the gap in r²SCAN of a compound with moments on an open d shell can be several times too narrow.", "Spin–orbit coupling takes its largest spin moment from 0.52 to 0.04 μB.", "The two runs' gaps are 0.68 eV with the coupling and 0.46 eV without it. The gap with the coupling is given as it stands, so its difference from the ground state's own gap includes the change of PAW data.", "With spin–orbit coupling, Ir's spin density can point many ways within each atom, and r²SCAN has no unique form for that. The run with it takes the locally collinear form, which follows the spin's direction at each point. The gap and Ir's spin can depend strongly on that choice, and on the code. The projected form, which is our DFT code's default and takes only the spin along one axis, tends to give narrower gaps, and the multicollinear form wider ones. None is known to be the most accurate. We haven't tested this form's energies or densities of states against another code."]}, "run_times": {"relaxation_and_ground_state": ["Our DFT code, r²SCAN single point, 7 runs: from 6 s (8 atoms, 196 k-points, light settings) to 30 s (8 atoms, 432 k-points, spin-polarised) on 4 vCPUs (Intel Xeon), summing to 1.7 min.", "Our DFT code, r²SCAN single point, 4 runs (spin-polarised): from 9 s (8 atoms, 8×8×8 k-mesh) to 15 s (16 atoms, 216 k-points) on 16 vCPUs (Intel Xeon), summing to 45 s.", "Our DFT code, r²SCAN relaxation (8 atoms, 196 k-points, spin-polarised, 6 steps): 13 s on 16 vCPUs (Intel Xeon).", "Our DFT code, r²SCAN single point with band energies, 2 runs (16 atoms, 216 k-points, spin-polarised): 20 s (bands at 44 k-points) and 52 s (bands at 299 k-points) on 16 vCPUs (Intel Xeon).", "Our DFT code, r²SCAN single point with band energies (16 atoms, 60 k-points, bands at 14 k-points, spin-polarised): 2.0 min on 4 vCPUs (Intel Xeon).", "Our DFT code, r²SCAN+SOC single point with band energies (16 atoms, 60 k-points, bands at 14 k-points, with a search for the band edges over many further k-points): 5.0 min on 4 vCPUs (Intel Xeon).", "Together these used 70 vCPU-minutes."]}}